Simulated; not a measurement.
{"formula": "Ag2Au3Sn2", "space_group": "P-1", "property": "Mössbauer parameters", "of": {"nucleus": "197Au"}, "method": {"name": "r²SCAN", "program": "dft", "known_error": "Those of linear gold(I) were 11 to 38% too small, and those of square-planar gold(III) up to 1.9 mm/s off, most of all where the measured one is near zero."}, "notes": ["Spin–orbit coupling is left out, which can move the gradients at and beside Au and Sn. In our tests it moved some heavy elements' by next to nothing, and Bi's in Bi₂Se₃ by over half."], "values": {"sites": {"Au1": {"isomer_shift_mm_per_s": null, "quadrupole_splitting_mm_per_s": 2.47, "Vzz_1e21_V_per_m2": 21.8, "asymmetry": 0.66, "Vzz_axis": "at 83° to its shortest bond (to Au)"}, "Au2": {"isomer_shift_mm_per_s": null, "quadrupole_splitting_mm_per_s": 1.83, "Vzz_1e21_V_per_m2": 17.1, "asymmetry": 0.25, "Vzz_axis": "at 87° to its shortest bond (to Au)"}}}, "structure": {"cell": {"a": 4.371, "b": 4.907, "c": 7.139, "alpha": 82.78, "beta": 80.75, "gamma": 68.81}, "sites": [["Ag", "2i", 0.164, 0.7062, 0.4422], ["Au", "1a", 0, 0, 0], ["Au", "2i", 0.26, 0.4388, 0.833], ["Sn", "2i", 0.3923, 0.1595, 0.2474]], "relaxed_in": "r²SCAN", "starting_structure": "a calculated one from the Alexandria database"}, "ground_state": {"method": "r²SCAN", "program": "dft", "energy_above_hull_meV_per_atom": 104, "magnetic_order": "none"}, "notes_on_the_results": {"notes": ["The parameters are for atoms at rest. Velocities are for the γ ray of 77.3 keV. The splitting has the sign of eQVzz, for the ground level's tabulated quadrupole moment Q of +547 mb (Stone, IAEA, INDC(NDS)-0833, 2021). A site's number counts its element's sites in the structure's order.", "At Au1 the isomer shift comes out as +1.29 mm/s.", "At Au2 the isomer shift comes out as +1.39 mm/s.", "By Löwdin's projections in the DFT code, Au1's d orbitals hold 9.71 electrons, and dxy + dx²−y² − (dxz + dyz)/2 − dz² is −0.04, with z along the axis of Vzz; Au2's d orbitals hold 9.71 electrons, and dxy + dx²−y² − (dxz + dyz)/2 − dz² is −0.04, with z along the axis of Vzz. These counts move charge from anions to cations, so they compare only between sites with like neighbours, and to about 0.03 electron. A positive imbalance makes Vzz more positive, but uneven p orbitals, which aren't counted, often outweigh it.", "The isomer shift is against a source in Pt, from the density at the nucleus by a straight line that is fitted to the measured shifts of 12 sites. It misses those by nearly a fifth of their range, so the shift isn't given as a value."]}, "run_times": {"this_property": ["r²SCAN single point with electric field gradients (7 atoms, 2,964 k-points): 83 s on 16 vCPUs (Intel Xeon).", "r²SCAN single point with electric field gradients on a coarser k-mesh as a check (7 atoms, 1,440 k-points): 78 s on 16 vCPUs (Intel Xeon).", "r²SCAN single point (7 atoms, 600 k-points): 30 s on 16 vCPUs (Intel Xeon).", "Together these used 51 vCPU-minutes."]}}